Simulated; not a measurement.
{"formula": "MgPt6Ga8", "space_group": "R-3", "property": "optical response and colour of a metal", "method": {"name": "r²SCAN", "program": "dft", "known_error": "In our tests on 21 metals, its reflectance near 633 nm missed the measured one by 4 percentage points in the median, but by 19 to 28 in copper, TiN and AuAl₂, and in an earlier test by 38 in VN."}, "notes": ["The spectrum is that of independent particles, without local fields or spin–orbit coupling. The free electrons' damping isn't calculated, but taken as 0.1 eV. The transitions between bands are smeared by 0.1 eV, and their lifetimes, which would smooth peaks and dips, are left out.", "A reflectance is a flat surface's at normal incidence, and the colour is that of its mirror reflection in daylight. They and ε are means over polarisations. The film is free-standing and has that mean ε, and the sunlight is AM1.5G. The sphere is far smaller than the wavelength, and a value for a range is a mean over photon energy. The dip is the lowest clear local minimum from 390 to 750 nm, and its place is only rough.", "The lowest plasmon is taken as the first energy at which ε₁ rises through zero with an ε₂ under 2, or under 5 if that zero is sharp. The strongest peak of energy loss can lie far higher. Over 8 eV ε₁ often grazes zero, so the plasmon can be many eV wide, and another zero could have counted. Its energy hasn't been tested against measurement."], "structure": {"cell": {"a": 7.407, "c": 15.614}, "sites": [["Mg", "3a", 0, 0, 0], ["Pt", "18f", 0.0012, 0.3429, 0.9439], ["Ga", "6c", 0, 0, 0.3331], ["Ga", "18f", 0.0035, 0.3214, 0.1175]], "relaxed_in": "r²SCAN", "starting_structure": "a calculated one from the Alexandria database"}, "values": {"unscreened_plasma_energy_of_free_electrons_eV": 5.08, "least_unscreened_plasma_energy_over_polarisations_eV": 4.37, "polarisation_of_plasmon_and_onset": "across c", "lowest_plasmon_eV": 13.97, "interband_onset_eV": null, "reflectance_percent": {"450 nm": 51, "550 nm": 46, "633 nm": 43, "650 nm": 42}, "permittivity_at_633_nm": {"ε1": 6.2, "ε2": 14}, "dip_in_reflectance": {"wavelength_nm": 660, "reflectance_percent": 42}, "interband_ε2": {"0.5 eV": 51, "0.75 eV": 25, "1 eV": 18, "1.25 eV": 13, "1.5 eV": 11, "2 eV": 15, "3 eV": 17, "5 eV": 7.8}, "colour_CIELAB": {"L*": 74, "a*": -2, "b*": -5, "C*": 5}, "sunlight_absorbed_by_an_opaque_piece_percent": 42, "daylight_through_a_10_nm_film_percent": 26, "width_of_hyperbolic_range_eV": 0.0, "absorption_of_a_small_sphere_in_water_um2_per_um3": {"400 to 700 nm": 14, "700 to 1350 nm": 8.2}, "mean_interband_ε2_from_800_to_2500_nm": 21}, "ground_state": {"method": "r²SCAN", "program": "dft", "energy_above_hull_meV_per_atom": 0, "magnetic_order": "none"}, "notes_on_the_results": {"notes": ["The free electrons' plasma energy is 5.08 eV (5.4 across c and 4.4 along c). The plasmon is given for light polarised across c, where the crystal conducts best. That polarisation's ε₁ first rises through zero at 1.81 eV, but with an ε₂ of 10 that is too damped to count as a plasmon. The lowest zero that is sharp, or has little loss, is the plasmon at 13.97 eV.", "Up to 8 eV, the mean ε₂ of the transitions between bands has a local peak of 20 at 2.5 eV. For light polarised across c, the ε₂ of the transitions between bands is already over 1 at 0.3 eV, the lowest energy that is looked at, so no onset is given. A clear window, in which it stays under 1 just above the plasmon, is looked for only where the plasmon lies under 5 eV.", "At 633 nm, depending on the polarisation, it reflects 40% across c and 48% along c, a contrast of 8 points.", "Between 0.5 and 5 eV, a small sphere of it in water absorbs with its most prominent peak at 1.73 eV, where its cross-section for each volume is 14 μm² per μm³ and ε is −2.2 + 9.9i for the polarisation that absorbs most. By 5 eV that cross-section has risen further, to 54. The sphere's plasmon needs ε₁ near −3.5 and a small ε₂.", "From 4.92 eV to 5.72 eV, ε₁ is negative for one polarisation and positive for another, and that is the widest of several such stretches. But to count as hyperbolic it has to be larger in size than ε₂ in both, and no such range is 0.05 eV wide. Within that stretch it comes nearest at 5.09 eV, where ε is 0.68 + 7.8i across c and −0.70 + 7.8i along c."]}, "run_times": {"this_property": ["r²SCAN single point with independent-particle optics (15 atoms, 324 k-points, 217 bands, k·p interpolation between the k-points): 71 s on 16 vCPUs (AMD EPYC)."]}}